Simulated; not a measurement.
{"formula": "Tl2Bi2SnO6", "space_group": "P-3", "property": "effective masses", "method": {"name": "r²SCAN+rVV10 without spin–orbit coupling or phonons, as the bare bands' conductivity masses, averaged over each edge's carriers at 300 K", "program": "The DFT code and BoltzTraP2 26.3.1", "known_error": "In our tests against HSE06 with spin–orbit coupling, r²SCAN's mean masses were 8% off for the electrons of 12 semiconductors and 13% off for the holes of nine, which were mostly too light."}, "notes": ["A carrier's mass is the harmonic mean over directions.", "The distance to the next band is the least at one k-point, among the states within 0.1 eV of the edge.", "Spin–orbit coupling on its heavy atoms can change the masses markedly.", "Coordinates of k are in the reciprocal axes of the conventional cell.", "The remaining notes are on the crystal's structure and ground state.", "The gap in r²SCAN+rVV10 is typically 20 to 30% too narrow, by our tests.", "With spin–orbit coupling a gap in r²SCAN+rVV10 is usually too narrow, so it needn't be nearer the real one than the gap without."], "structure": {"cell": {"a": 5.812, "c": 7.132}, "sites": [["Tl", "2d", "1/3", "2/3", 0.3993], ["Bi", "2d", "1/3", "2/3", 0.924], ["Sn", "1a", 0, 0, 0], ["O", "6g", 0.0973, 0.3507, 0.1422]], "relaxed_in": "r²SCAN+rVV10", "starting_structure": "a calculated one, made by putting other elements into a structure from the Materials Project or the Crystallography Open Database and relaxing it with the learned potential PET-OMat"}, "values": {"electron_mass_mₑ": 0.51, "electron_masses_by_direction_mₑ": {"in the ab plane": 0.45, "along c": 0.68}, "electron_density_of_states_mass_mₑ": 0.81, "effective_density_of_conduction_states_at_300_K_per_cm3": 1.8e+19, "conduction_bottom_at": "near k = (0.33, 0.33, 0.02)", "distance_to_the_next_conduction_band_eV": 1.74, "hole_mass_mₑ": 0.9, "hole_masses_by_direction_mₑ": {"in the ab plane": 1.2, "along c": 0.61}, "hole_density_of_states_mass_mₑ": 0.94, "effective_density_of_valence_states_at_300_K_per_cm3": 2.3e+19, "valence_top_at": "Γ", "distance_to_the_next_valence_band_eV": 0.55}, "ground_state": {"method": "r²SCAN+rVV10", "program": "dft", "energy_above_hull_meV_per_atom": 73, "magnetic_order": "none"}, "run_times": {"this_property": ["r²SCAN+rVV10 single point with band energies, 5 runs (11 atoms, 4×4×4 k-mesh): from 5 s (bands at 250 k-points) to 11 s (bands at 320 k-points) on 16 vCPUs (AMD EPYC), summing to 39 s.", "BoltzTraP2, band interpolation and Boltzmann transport (11 atoms, 2 bands, 485 irreducible k-points): 5 s on 4 vCPUs (AMD EPYC).", "Together these used 11 vCPU-minutes."]}}